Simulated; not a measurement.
{"material": "amorphous Si₉₁O₉ at 2.358 g/cm³", "family": "covalent amorphous films", "design": {"base": "Si", "second": "O", "second_percent": 9, "third": null, "third_percent": 0, "fourth": null, "fourth_percent": 0, "packing": 100}, "nominal_atomic_percent": {"O": 9.0, "Si": 91.0}, "method": "One cell of this glass, which learned potentials quenched from the melt and DFT then relaxed. One cell's values scatter about the glass's. Springs hindered gas molecules from forming while it was hot, and where there is Si they also hinder any O from bonding to C or H. The density is an input. So fast a quench leaves far more dangling bonds than a real film has, and the composition may really crystallise or unmix. VASP then calculated the cells in r²SCAN+rVV10 at one k-point, without spin. A cell counts as relaxed if no force is over 0.15 eV/Å. A learned potential proposes how the ions follow a strain or a field, and directions in which it slides are pinned. That can leave one cell's modulus a fifth too high. The moduli are Voigt's averages, an upper bound. Neighbours are counted within 0.4 Å of the sum of their covalent radii but not across four-membered rings, and their means are over the atoms other than hydrogen. The mean bond length averages each kind of bond's median, and leaves out bonds to hydrogen. The formation energy is from the elements' crystals and molecules, whose runs had their own cutoff and k-meshes, with no correction. The electrons' responses are plain r²SCAN's. The spectrum is of independent electrons on a finer mesh, with the empty bands raised by HSE06's shift. The index is at 633 nm, from ε∞ in a finite field, with that spectrum's dispersion. A defect's absorption can pull a cell's index below √ε∞.", "check_against_measurements": {"summary": "Against measurements on deposited films, at their measured densities, this method's mean error, and its root-mean-square error in a change, were: Young's modulus 15% high and 31% (9 cases, and 4 with no value); index 31% high and 76% (10 cases, and 7 with no value); dielectric constant κ 4% low and 23% (13 cases, and 1 with no value). Over amorphous materials of all sorts, they were 1% high and 2% for 50 bond lengths, and 1% high and 13% for 53 coordination numbers. The index did no better than predicting no change. No formation energy or thermal conductivity was compared.", "properties": {"Young's modulus": {"bar": "missed, with an error in a change of 31%, against a bar of 22% and 143% for predicting no change", "least_change_taken_as_resolved": "37%"}, "dielectric constant κ": {"bar": "missed, with an error in a change of 23%, against a bar of 15% and 40% for predicting no change", "least_change_taken_as_resolved": "27%"}, "mean bond length": {"bar": "missed, with an error in a change of 2.7% among films, against a bar of 2% and 22% for predicting no change", "least_change_taken_as_resolved": "4%"}, "mean coordination number": {"bar": "missed, with an error in a change of 13% (15% among films), against a bar of 10% and 69% for predicting no change", "least_change_taken_as_resolved": "17%"}}, "failed": {"refractive index": "an error in a change of 76%, against a bar of 3.5% and 18% for predicting no change"}}, "atoms_in_the_cell": {"O": 9, "Si": 91}, "density_g_per_cm3": 2.358, "youngs_modulus_gpa": 115.047, "mean_coordination": 3.8, "mean_bond_length_angstrom": 2.291, "formation_energy_ev_per_atom": -0.109, "pressure_gpa": 0.799, "bulk_modulus_gpa": 71.308, "shear_modulus_gpa": 46.725, "failures": [], "structure_from_the_learned_potential": {"cubic_cell_side_angstrom": 12.388, "positions_angstrom": {"O": [[1.747, 1.49, 10.474], [2.709, 11.915, 11.991], [3.213, 6.843, 2.571], [1.078, 5.687, 3.559], [0.864, 7.589, 1.766], [2.484, 3.84, 11.422], [1.627, 1.567, 0.746], [3.217, 1.139, 2.873], [1.854, 5.139, 1.161]], "Si": [[8.989, 6.826, 5.786], [12.111, 11.606, 9.094], [0.018, 5.857, 11.126], [8.538, 4.146, 10.878], [9.071, 3.126, 2.297], [0.232, 5.881, 6.38], [10.272, 1.009, 2.065], [1.869, 10.636, 9.154], [5.133, 3.941, 2.832], [3.966, 5.628, 7.768], [3.759, 7.931, 8.068], [12.189, 1.33, 3.334], [1.505, 0.616, 11.807], [1.966, 9.26, 7.302], [6.916, 9.074, 0.98], [4.337, 11.878, 11.672], [10.767, 6.365, 0.502], [11.993, 5.265, 4.187], [7.873, 11.858, 3.556], [8.938, 1.833, 6.741], [6.774, 7.071, 6.297], [11.732, 8.239, 1.523], [1.244, 9.061, 10.735], [5.758, 2.39, 0.967], [8.887, 10.125, 0.27], [8.922, 9.658, 10.289], [5.262, 7.692, 4.623], [0.555, 10.526, 4.099], [0.016, 0.716, 7.306], [3.691, 9.944, 2.184], [2.383, 10.725, 5.565], [4.292, 9.907, 4.425], [12.149, 3.897, 9.854], [4.363, 1.07, 7.633], [9.82, 11.269, 8.846], [8.37, 6.013, 3.634], [3.432, 8.254, 10.398], [5.189, 4.943, 9.617], [10.385, 8.707, 5.855], [9.358, 12.368, 5.333], [11.914, 11.923, 11.438], [6.66, 9.031, 10.084], [7.365, 3.847, 3.761], [7.029, 2.918, 5.872], [1.563, 10.879, 2.0], [5.381, 1.254, 5.499], [10.288, 5.184, 2.509], [8.127, 12.292, 12.157], [6.038, 8.509, 7.894], [12.298, 3.066, 4.755], [5.162, 1.633, 11.176], [4.244, 2.779, 9.313], [4.593, 10.301, 10.041], [4.211, 7.71, 1.554], [5.456, 10.956, 1.12], [11.72, 12.275, 5.12], [7.035, 0.611, 10.184], [2.133, 2.717, 5.445], [11.122, 2.65, 6.71], [2.435, 4.922, 6.203], [6.773, 7.382, 11.747], [5.862, 4.918, 6.482], [1.755, 0.807, 2.202], [2.269, 0.619, 6.633], [9.792, 7.585, 9.634], [12.363, 8.034, 7.206], [6.543, 7.394, 2.61], [9.235, 5.912, 7.975], [2.029, 3.039, 10.057], [11.272, 4.654, 7.857], [5.972, 5.546, 1.089], [5.731, 11.789, 8.608], [10.242, 0.958, 12.146], [8.945, 6.389, 11.439], [2.208, 5.349, 11.957], [0.214, 10.018, 0.25], [6.036, 11.378, 4.944], [9.701, 10.949, 2.378], [1.719, 6.319, 2.253], [4.291, 5.505, 4.732], [7.41, 4.632, 8.893], [3.851, 2.245, 3.943], [11.035, 9.291, 3.581], [9.002, 1.15, 9.003], [6.788, 10.503, 6.965], [9.123, 10.53, 6.754], [7.558, 3.78, 0.568], [10.251, 2.588, 10.476], [6.798, 0.403, 1.675], [12.118, 7.667, 9.607], [4.369, 6.49, 11.773]]}}, "structure_relaxed_by_dft": {"cubic_cell_side_angstrom": 12.388, "positions_angstrom": {"O": [[1.788, 1.505, 10.466], [2.74, 11.954, 12.021], [3.211, 6.827, 2.697], [1.008, 5.844, 3.651], [0.933, 7.616, 1.739], [2.546, 3.882, 11.43], [1.539, 1.592, 0.706], [3.165, 1.234, 2.809], [1.817, 5.089, 1.289]], "Si": [[9.014, 6.812, 5.759], [12.059, 11.549, 9.053], [0.056, 5.852, 11.144], [8.617, 4.154, 10.897], [9.071, 3.143, 2.228], [0.157, 5.9, 6.442], [10.259, 1.011, 2.041], [1.88, 10.756, 9.17], [5.158, 3.838, 2.621], [3.846, 5.727, 7.695], [3.751, 7.997, 8.089], [12.157, 1.353, 3.331], [1.505, 0.611, 11.778], [1.958, 9.318, 7.348], [6.935, 9.131, 1.075], [4.355, 11.862, 11.683], [10.845, 6.36, 0.512], [11.949, 5.301, 4.231], [7.871, 11.856, 3.553], [8.902, 1.864, 6.717], [6.786, 6.99, 6.304], [11.786, 8.248, 1.522], [1.27, 9.117, 10.719], [5.784, 2.336, 0.893], [8.912, 10.085, 0.276], [8.9, 9.644, 10.279], [5.225, 7.715, 4.705], [0.537, 10.53, 4.094], [12.359, 0.713, 7.303], [3.677, 9.988, 2.239], [2.346, 10.739, 5.573], [4.273, 9.918, 4.479], [12.184, 3.895, 9.878], [4.343, 0.972, 7.589], [9.773, 11.265, 8.822], [8.345, 6.01, 3.609], [3.439, 8.278, 10.406], [5.346, 4.73, 9.128], [10.401, 8.703, 5.87], [9.354, 12.373, 5.33], [11.915, 11.902, 11.39], [6.668, 8.891, 10.111], [7.333, 3.846, 3.655], [6.999, 2.867, 5.734], [1.546, 10.917, 2.008], [5.335, 1.236, 5.434], [10.286, 5.186, 2.5], [8.133, 12.233, 12.127], [6.062, 8.458, 7.887], [12.267, 3.092, 4.736], [5.183, 1.6, 11.113], [4.238, 2.68, 9.224], [4.708, 10.251, 10.11], [4.148, 7.752, 1.677], [5.449, 10.972, 1.155], [11.707, 12.287, 5.108], [7.039, 0.559, 10.143], [2.095, 2.678, 5.437], [11.102, 2.653, 6.703], [2.278, 4.852, 6.291], [6.949, 7.397, 11.887], [5.931, 4.806, 6.557], [1.705, 0.851, 2.169], [2.217, 0.604, 6.634], [9.852, 7.615, 9.615], [0.009, 8.053, 7.249], [6.495, 7.419, 2.658], [9.304, 5.944, 7.95], [2.069, 3.062, 10.075], [11.267, 4.627, 7.896], [5.993, 5.653, 0.983], [5.734, 11.712, 8.582], [10.252, 0.918, 12.128], [9.049, 6.409, 11.448], [2.164, 5.327, 12.081], [0.239, 10.039, 0.24], [6.025, 11.371, 4.921], [9.709, 10.941, 2.388], [1.718, 6.335, 2.327], [4.196, 5.609, 5.074], [7.616, 4.548, 8.842], [3.812, 2.323, 3.89], [11.051, 9.268, 3.587], [8.985, 1.168, 8.983], [6.786, 10.456, 6.921], [9.114, 10.517, 6.727], [7.54, 3.784, 0.504], [10.289, 2.564, 10.472], [6.839, 0.39, 1.655], [12.178, 7.664, 9.643], [4.135, 6.656, 11.992]]}}, "run_times": ["melt and quenches on learned NEPs in LAMMPS, and an anneal on PET-MAD-S 1.6, 6 runs (100 atoms): 3,847 to 5,783 s each on 4 vCPUs (AMD EPYC).", "r²SCAN+rVV10 relaxation in VASP, 6 runs (100 atoms): 379 to 1,628 s each on 16 vCPUs (AMD EPYC, Intel Xeon).", "r²SCAN response to a field in VASP (100 atoms): 2,830 s on 16 vCPUs (AMD EPYC).", "r²SCAN+rVV10 force constants in VASP (100 atoms): 1,842 s on 16 vCPUs (AMD EPYC).", "r²SCAN+rVV10 elastic constants in VASP, 6 runs (100 atoms): 946 to 4,156 s each on 16 vCPUs (AMD EPYC, Intel Xeon).", "HSE06 levels in VASP, 4 runs (100 atoms): 113 to 940 s each on 16 vCPUs (AMD EPYC, Intel Xeon).", "r²SCAN optical spectrum in VASP, 4 runs (100 atoms): 580 to 1,280 s each on 16 vCPUs (AMD EPYC, Intel Xeon).", "r²SCAN response to a field in VASP, with no result, 3 runs: 105 to 154 s each on 16 vCPUs (AMD EPYC)."]}